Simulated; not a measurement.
{"formula": "Gd(NO3)(OH)2", "space_group": "P2_1", "property": "relaxed structure and ground state", "method": {"name": "PBE+D3", "program": "dft", "in_general": "The crystal is relaxed with density functional theory in a plane-wave PAW code, using PBE+D3, with spin. That is PBE, a GGA functional, with the D3(BJ) correction for dispersion forces. DFT starts from a learned potential's guess (PET-MAD or PET-OMat) where that lies near the starting structure, and from the starting structure too where the guess goes far. A few collinear magnetic orders are tried wherever a moment survives, and the relaxation keeps the starting symmetry unless such an order lowers it. All this is at 0 K, for perfectly ordered crystals, without zero-point energy, spin–orbit coupling or a Hubbard U."}, "values": {"volume_Å3_per_atom": 10.14, "density_g_per_cm3": 4.61, "formation_energy_eV_per_atom": -1.551, "band_gap_eV": 3.41, "least_direct_gap_eV": 3.41, "magnetic_order": "antiferromagnetic", "net_spin_moment_μB_per_formula_unit": 0.0, "largest_atomic_spin_moment_μB": 6.84}, "structure": {"cell": {"a": 6.353, "b": 3.739, "c": 7.73, "beta": 96.42}, "sites": [["Gd", "2a", 0.2378, 0, 0.409], ["N", "2a", 0.2792, 0.3694, 0.0708], ["H", "2a", 0.0917, 1.0003, 0.7586], ["H", "2a", 0.3359, 0.4793, 0.6922], ["O", "2a", 0.0191, 0.0067, 0.6407], ["O", "2a", 0.1546, 0.1088, 0.083], ["O", "2a", 0.3106, 0.501, 0.9308], ["O", "2a", 0.3743, 0.4911, 0.2149], ["O", "2a", 0.3773, 0.4929, 0.5746]], "relaxed_in": "PBE+D3", "starting_structure": "a measured one from the Crystallography Open Database", "before_relaxation": {"space_group": "P2_1", "cell": {"a": 6.355, "b": 3.723, "c": 7.749, "beta": 96.92}, "sites": [["Gd", "2a", 0.2369, 0, 0.4086], ["N", "2a", 0.2769, 0.3697, 0.0728], ["H", "2a", 0.0838, 0.9987, 0.7533], ["H", "2a", 0.3261, 0.4976, 0.6797], ["O", "2a", 0.02, 0.0097, 0.6403], ["O", "2a", 0.1529, 0.1111, 0.0842], ["O", "2a", 0.3104, 0.5017, 0.9319], ["O", "2a", 0.371, 0.4787, 0.2138], ["O", "2a", 0.3785, 0.5037, 0.5749]]}}, "measured": ["Measured at an unlisted temperature: a = 6.355 Å, b = 3.723 Å, c = 7.749 Å and β = 96.92° (Song et al., Chemistry of Materials, 2017; COD 4002700). The relaxed volume is 0.2% larger. In the measured cell, the relaxed fractional coordinates put every atom but H within 0.06 Å of its measured place, and every H within 0.13 Å. A measured place of H is often rough, above all where it was found with X-rays, which hardly see H and put it too near the atom that it is bonded to."], "notes_on_the_results": {"notes": ["Relaxed Gd(NO₃)(OH)₂: space group P2_1, 18 atoms in the primitive cell, 10.14 Å³ per atom, 4.61 g/cm³", "Neighbours: Gd has 9 O at 2.36 to 2.63 Å. N has 3 O (1 at 1.23, 1 at 1.27 and 1 at 1.29 Å). H1 has 1 O at 0.97 Å, and faces 1 O at 2.53 Å (O–H···O 158°). H2 has 1 O at 0.98 Å, and faces 1 O at 1.87 Å (O–H···O 168°). O1 and O5 have 1 H at 0.97 to 0.98 Å and 3 Gd at 2.36 to 2.50 Å. O2 has 1 N at 1.27 Å and 1 Gd at 2.55 Å. O3 has 1 N at 1.23 Å. O4 has 1 N at 1.29 Å and 2 Gd at 2.58 and 2.63 Å. The shortest Gd–Gd distance is 3.74 Å.", "The strongest bonds, judged by their lengths, form layers, and the shortest contact between those is H–O at 1.87 Å. Between atoms other than H it is O–O at 2.83 Å.", "DFT ends in this structure both from the starting structure and from a learned potential's guess.", "Formation energy: −1.551 eV per atom, from hcp Gd (space group P6_3/mmc, antiferromagnetic in PBE+D3, unlike the real metal), N₂ molecules, H₂ molecules and O₂ molecules.", "Magnetism: antiferromagnetic, with no net moment. Spins are opposed in all of the Gd–Gd pairs at 3.74 Å and in half at 3.94 Å. The spins form alternating (012) layers, 2.7 Å apart. The moments within atomic spheres, whose radii are about 0.4 of each atom's shortest bond and so grow with it, are Gd ±6.84 μB.", "This is the lowest state found from ten collinear starts. On the structure relaxed from parallel spins, rougher runs with fewer k-points give the states these energies in meV per Gd, by the share of Gd–Gd pairs that are opposed: this order (all at 3.74 Å, half at 3.94 Å, none at 6.35 Å and half at 6.95 Å), −1.5; all at 3.74 Å, half at 3.94 Å, all at 6.35 Å and half at 6.95 Å, −1.4; none at 3.74 Å, all at 3.94 Å, none at 6.35 Å and all at 6.95 Å, −1.0; none at 3.74 Å, all at 3.94 Å, none at 6.35 Å and none at 6.95 Å, −1.0; parallel, 0. With the full k-points, and relaxed only where that promised a gain, this state lies 1.5 meV per Gd below parallel spins. Relaxing this order promised next to no gain, so its structure is the one to which the parallel start relaxed. The list leaves out further states, from −0.7 up.", "Band gap (PBE+D3): 3.41 eV, direct. That is in the zone of the magnetic cell, which is twice as large as the crystal's primitive cell and folds its bands."]}, "run_times": {"this_calculation": ["PBE+D3 single point, 15 runs (spin-polarised): from 8 s (18 atoms, 36 k-points, light settings) to 17 s (36 atoms, 18 k-points, light settings) on 4 vCPUs (AMD EPYC), summing to 2.8 min.", "PBE+D3 single point (36 atoms, 24 k-points, spin-polarised, light settings): 12 s on 16 vCPUs (Intel Xeon).", "PBE+D3 relaxation, 5 runs (spin-polarised): from 9 s (18 atoms, 36 k-points, 6 steps) to 28 s (36 atoms, 108 k-points, 2 steps) on 16 vCPUs, summing to 83 s.", "PBE+D3 single point with band energies, 2 runs (36 atoms, 108 k-points, spin-polarised): 1.7 min (bands at 112 k-points) and 1.7 min (bands at 31 k-points) on 16 vCPUs (Intel Xeon).", "s-dftd3, D3 dispersion energies at several volumes (18 atoms): 1 s on 4 vCPUs (AMD EPYC).", "Together these used 92 vCPU-minutes."]}}